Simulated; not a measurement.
{"formula": "CuCrRuO6", "space_group": "P-31c", "property": "band gap", "method": {"name": "HSE06, without phonons or spin–orbit coupling", "program": "dft", "known_error": "In our tests on 44 magnetic insulators of 3d metals, HSE06 missed the measured gap, mostly an edge of absorption, by 0.7 eV on average, and was usually too wide."}, "notes": ["Whether the gap is direct is judged in the zone of the magnetic cell, which is twice as large as the crystal's primitive cell and folds its bands.", "The remaining notes are on the crystal's structure and ground state.", "r²SCAN binds monovalent Cu in oxides too weakly against divalent Cu and the metal, by about 0.1 eV for each Cu atom in our test against measurement. So it makes Cu₂O unstable against CuO and Cu, though the real one is stable.", "Without a U, r²SCAN can turn an insulating oxide or halide with moments into a metal.", "r²SCAN can give a metal moments that are too large, or that the real one lacks, and can choose the wrong order."], "caution": "Some of these results are doubtful; see the notes after them.", "values": {"band_gap_eV": 0.42, "gap_type": "indirect", "least_direct_gap_eV": 0.46}, "structure": {"cell": {"a": 4.901, "c": 8.605}, "sites": [["Cu", "2b", 0, 0, 0], ["Cr", "2c", "1/3", "2/3", 0.25], ["Ru", "2d", "2/3", "1/3", 0.25], ["O", "12i", -0.008, 0.3463, 0.6296]], "relaxed_in": "r²SCAN", "starting_structure": "a calculated one from the Alexandria database"}, "ground_state": {"method": "r²SCAN", "program": "dft", "energy_above_hull_meV_per_atom": 133, "band_gap_eV": 0.0, "magnetic_order": "antiferromagnetic"}, "notes_on_the_results": {"notes": ["HSE06 can hold up moments and open a false gap in a compound of a 4d or 5d metal that is really a metal, as many ruthenates and molybdates are.", "The remaining notes are on the crystal's structure and ground state.", "In its magnetic order, a distortion strains the crystal by up to 1.7% and shifts atoms by up to 0.07 Å, which is averaged out in the structure that is given.", "The ground state leaves out spin–orbit coupling, which is strong on Ru, and can change or remove the moments, and with them the order and any gap."]}, "run_times": {"this_property": ["HSE06 single point with band energies, 3 runs (36 atoms, 54 k-points, spin-polarised): from 97 s to 2.6 min (both of those: bands at 11 k-points) on 32 vCPUs, summing to 6.4 min.", "PBEsol+U single point, 6 runs (36 atoms, 12 k-points, spin-polarised): 13 to 35 s each on 4 vCPUs, summing to 2.0 min.", "PBEsol+U search for the lowest filling of the orbitals (36 atoms, 12 k-points, spin-polarised, light settings): 6.6 min on 4 vCPUs (Intel Xeon).", "Together these used 4.0 vCPU-hours."]}}